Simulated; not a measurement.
{"series": "XPS shifts: single H atoms in oxygen vacancies in amorphous In–Ga–Zn oxides with In:Zn = 1:2", "what_changes": "Ga's share of the cations, and the rate of cooling where the members' names differ in it", "about": "These values are gathered from the members' own records, and the series may have further members that aren't given here. A pair of members is compared in the methods that have both. The methods disagree on it if two put it in opposite orders, each by more than any stated margin, and it's otherwise too close to tell if one is within that margin. Signs are counted likewise. A percentage is null where the mean size is within the margin. Agreement between methods doesn't show that they're right.", "quantities": [{"quantity": "the mean over a film of the In 3d shift of a metal with a share of the trapped electrons at charge −1 (with two electrons trapped on metals), with the hole, in eV", "methods_and_checks": ["Plane-wave PAW DFT in VASP 6.6.1, with the potentials In_d, Ga_d_GW, Zn, O and H, at 450 eV, in a periodic amorphous cell of about 72 metal atoms, made self-consistent at the one k-point (¼, ¼, ¼). Each run begins with a rough one in PBEsol, which in a charged cell gives a BRMIX warning, as it starts from neutral atoms. Every run is a single point at a structure that r²SCAN relaxed in our DFT code, in a cell that a learned potential had quenched. A defect's structure is a minimum from a search about one site. It needn't be the lowest there, nor its charge the stable one. The cell has one defect for about 100 O, and a uniform background cancels any charge. Its O are matched to the perfect film's by the least movement, which also names any vacant site, and a distance from the defect is from the nearest of that site and its H. r²SCAN and LAK are meta-GGAs, and HSE06 is a screened hybrid. A shift is a core electron's binding energy, as XPS sees it, less its element's mean in the perfect cell. An initial-state shift has no hole, and is that of the depth of r²SCAN's 1s level, for the metals too. A shift with the hole comes from the cost in total energy of taking an electron from one atom's O 1s, In 3d, Ga 2p or Zn 2p shell and out of the cell, while the valence electrons relax, without spin, and the atoms and the other core electrons are held. That cost less the 1s level's depth is set against its mean over eight O, or two atoms of that metal, drawn at random from the perfect cell, and the difference is added to the initial-state shift. A defect's cell is aligned with the perfect one on the levels of the half of the atoms that lie furthest from the defect. The atoms described are any hydroxyl's O, the nearest metal to any H on metal and, where electrons are trapped, the nearby metal or pair of metals whose spheres gain most s electrons in r²SCAN. Beside an H, those must also match the metals that hold the electrons in our DFT code. If that leaves no O or no metal, the most changed one is added, which is that within 4 Å whose 1s level the defect moves most, up or down. In, Ga and Zn count as bonded to O within 2.65, 2.35 and 2.5 Å, and to H within 2.45, 2.2 and 2.25, and H to O within 1.3. An initial-state shift can have the wrong sign beside a defect: in our first 450 or so defects, r²SCAN's hole added 0.4 to 1.0 eV at a hydroxyl, and took 0.3 to 1.0 eV from a metal with trapped electrons, 0.2 ± 0.1 from a hydride's metal and 0.1 ± 0.2 from an O beside a vacancy. Beside a charged defect that was alone, with no free carriers, the shifts would be roughly 0.2 eV higher for each positive charge and lower for each negative one, which can be 100% of them, and that isn't added. The few drawn atoms leave the zero of the shifts with a hole unsure by about 0.04 eV, or 8% of a shift of 0.5 eV. In five defects' cells, a cutoff of 600 eV or four k-points moved r²SCAN's shifts by at most 0.01 eV, or 2% of their mean size. Between gases, such shifts were within about 5% of those of PySCF with all electrons, though each metal had only two or three gases. No larger cell was tried, and no second code has repeated a film. Against hydroxyls' measured O 1s shifts in eight crystalline hydroxides and oxyhydroxides, r²SCAN's were 14% (0.16 eV) off on average, mostly too small, which passes our bar of 25%. LAK's and HSE06's were 12% off. In amorphous InGaZnO₄, ZnGa₂O₄ and ZnAl₂O₄, seven separations of O 1s from a metal's line, less the same in that metal's own oxide, were 92% (0.23 eV) off in r²SCAN, which misses that bar, though the sources themselves scatter by 0.1 to 0.3 eV. The shifts of metal–metal bonds in GaSe and InSe had the right sign and were 33% too small, but are too few for a test. No shift at a vacancy or a hydride was checked. Sites with no such form, which can be most of them, give no value. Two sites that lead to one form count once, and a quantity is over those that have it in all its methods. The methods share their atoms, so they can agree on a difference that is only the sample's scatter."], "members": [{"member": "In:Ga:Zn = 1:0:2, cooled at 10 K/ps", "note": "Over 21 values, with a standard error of about 0.05. In 20, the form is shallow in r²SCAN, and may ionise in a larger cell. In 21, the form is of a sort that in HSE06 is almost never as stable as charge +1, except in Ga-rich films with no In. In 8, the form lies over another that a wider search found at its site. In 4, the form leaves a lasting rearrangement of the film.", "r²SCAN": -0.45, "LAK": -0.48, "HSE06": -0.53}, {"member": "In:Ga:Zn = 1:1:2, cooled at 30 K/ps", "note": "Over 23 values, with a standard error of about 0.05. In 23, the form is of a sort that in HSE06 is almost never as stable as charge +1, except in Ga-rich films with no In. In 11, the form is shallow in r²SCAN, and may ionise in a larger cell. In 10, the form leaves a lasting rearrangement of the film. In 10, the form lies over another that a wider search found at its site.", "r²SCAN": -0.37, "LAK": -0.38, "HSE06": -0.41}, {"member": "In:Ga:Zn = 1:3:2, cooled at 10 K/ps", "note": "Over 13 values, with a standard error of about 0.08. In 4, the form leaves a lasting rearrangement of the film. In 13, the form is of a sort that in HSE06 is almost never as stable as charge +1, except in Ga-rich films with no In. In 3, the form lies over another that a wider search found at its site. In 4, the form is shallow in r²SCAN, and may ionise in a larger cell.", "r²SCAN": -0.5, "LAK": -0.48, "HSE06": -0.56}], "agreement": {"margin": 0.11, "all methods": {"on_each_member's_sign": {"agree": 3, "disagree": 0}, "on_each_pair's_order": {"agree": 0, "disagree": 0, "too_close_to_tell": 3}}, "LAK against r²SCAN": {"on_each_member's_sign": {"agree": 3, "disagree": 0}, "on_each_pair's_order": {"agree": 0, "disagree": 0, "too_close_to_tell": 3}, "mean_difference": -0.00667, "mean_absolute_difference_as_percent_of_the_mean_size": 4.5, "mean_absolute_difference_in_changes_between_members_as_percent_of_their_mean_size": null}, "HSE06 against r²SCAN": {"on_each_member's_sign": {"agree": 3, "disagree": 0}, "on_each_pair's_order": {"agree": 1, "disagree": 0, "too_close_to_tell": 2}, "mean_difference": -0.06, "mean_absolute_difference_as_percent_of_the_mean_size": 13.6, "mean_absolute_difference_in_changes_between_members_as_percent_of_their_mean_size": null}}}, {"quantity": "the mean over a film of the O 1s shift of the most changed O within 4 Å at charge +1, with the hole, in eV", "methods_and_checks": ["Plane-wave PAW DFT in VASP 6.6.1, with the potentials In_d, Ga_d_GW, Zn, O and H, at 450 eV, in a periodic amorphous cell of about 72 metal atoms, made self-consistent at the one k-point (¼, ¼, ¼). Each run begins with a rough one in PBEsol, which in a charged cell gives a BRMIX warning, as it starts from neutral atoms. Every run is a single point at a structure that r²SCAN relaxed in our DFT code, in a cell that a learned potential had quenched. A defect's structure is a minimum from a search about one site. It needn't be the lowest there, nor its charge the stable one. The cell has one defect for about 100 O, and a uniform background cancels any charge. Its O are matched to the perfect film's by the least movement, which also names any vacant site, and a distance from the defect is from the nearest of that site and its H. r²SCAN and LAK are meta-GGAs, and HSE06 is a screened hybrid. A shift is a core electron's binding energy, as XPS sees it, less its element's mean in the perfect cell. An initial-state shift has no hole, and is that of the depth of r²SCAN's 1s level, for the metals too. A shift with the hole comes from the cost in total energy of taking an electron from one atom's O 1s, In 3d, Ga 2p or Zn 2p shell and out of the cell, while the valence electrons relax, without spin, and the atoms and the other core electrons are held. That cost less the 1s level's depth is set against its mean over eight O, or two atoms of that metal, drawn at random from the perfect cell, and the difference is added to the initial-state shift. A defect's cell is aligned with the perfect one on the levels of the half of the atoms that lie furthest from the defect. The atoms described are any hydroxyl's O, the nearest metal to any H on metal and, where electrons are trapped, the nearby metal or pair of metals whose spheres gain most s electrons in r²SCAN. Beside an H, those must also match the metals that hold the electrons in our DFT code. If that leaves no O or no metal, the most changed one is added, which is that within 4 Å whose 1s level the defect moves most, up or down. In, Ga and Zn count as bonded to O within 2.65, 2.35 and 2.5 Å, and to H within 2.45, 2.2 and 2.25, and H to O within 1.3. An initial-state shift can have the wrong sign beside a defect: in our first 450 or so defects, r²SCAN's hole added 0.4 to 1.0 eV at a hydroxyl, and took 0.3 to 1.0 eV from a metal with trapped electrons, 0.2 ± 0.1 from a hydride's metal and 0.1 ± 0.2 from an O beside a vacancy. Beside a charged defect that was alone, with no free carriers, the shifts would be roughly 0.2 eV higher for each positive charge and lower for each negative one, which can be 100% of them, and that isn't added. The few drawn atoms leave the zero of the shifts with a hole unsure by about 0.04 eV, or 8% of a shift of 0.5 eV. In five defects' cells, a cutoff of 600 eV or four k-points moved r²SCAN's shifts by at most 0.01 eV, or 2% of their mean size. Between gases, such shifts were within about 5% of those of PySCF with all electrons, though each metal had only two or three gases. No larger cell was tried, and no second code has repeated a film. Against hydroxyls' measured O 1s shifts in eight crystalline hydroxides and oxyhydroxides, r²SCAN's were 14% (0.16 eV) off on average, mostly too small, which passes our bar of 25%. LAK's and HSE06's were 12% off. In amorphous InGaZnO₄, ZnGa₂O₄ and ZnAl₂O₄, seven separations of O 1s from a metal's line, less the same in that metal's own oxide, were 92% (0.23 eV) off in r²SCAN, which misses that bar, though the sources themselves scatter by 0.1 to 0.3 eV. The shifts of metal–metal bonds in GaSe and InSe had the right sign and were 33% too small, but are too few for a test. No shift at a vacancy or a hydride was checked. Sites with no such form, which can be most of them, give no value. Two sites that lead to one form count once, and a quantity is over those that have it in all its methods. The methods share their atoms, so they can agree on a difference that is only the sample's scatter."], "members": [{"member": "In:Ga:Zn = 1:0:2, cooled at 10 K/ps", "note": "Over 21 values, with a standard error of about 0.06. In 4, the form leaves a lasting rearrangement of the film.", "r²SCAN": 0.06, "LAK": 0.06, "HSE06": 0.07}, {"member": "In:Ga:Zn = 1:1:2, cooled at 30 K/ps", "note": "Over 24 values, with a standard error of about 0.10. In 4, the form lies over another that a wider search found at its site. In 5, the form leaves a lasting rearrangement of the film.", "r²SCAN": 0.29, "LAK": 0.3, "HSE06": 0.3}, {"member": "In:Ga:Zn = 1:3:2, cooled at 10 K/ps", "note": "Over 24 values, with a standard error of about 0.10. In 2, the form lies over another that a wider search found at its site. In 1, the form leaves a lasting rearrangement of the film.", "r²SCAN": 0.32, "LAK": 0.33, "HSE06": 0.34}], "agreement": {"margin": 0.15, "all methods": {"on_each_member's_sign": {"agree": 2, "disagree": 0, "too_close_to_tell": 1}, "on_each_pair's_order": {"agree": 2, "disagree": 0, "too_close_to_tell": 1}}, "LAK against r²SCAN": {"on_each_member's_sign": {"agree": 2, "disagree": 0, "too_close_to_tell": 1}, "on_each_pair's_order": {"agree": 2, "disagree": 0, "too_close_to_tell": 1}, "mean_difference": 0.00667, "mean_absolute_difference_as_percent_of_the_mean_size": 3.0, "mean_absolute_difference_in_changes_between_members_as_percent_of_their_mean_size": 3.8}, "HSE06 against r²SCAN": {"on_each_member's_sign": {"agree": 2, "disagree": 0, "too_close_to_tell": 1}, "on_each_pair's_order": {"agree": 2, "disagree": 0, "too_close_to_tell": 1}, "mean_difference": 0.0133, "mean_absolute_difference_as_percent_of_the_mean_size": 6.0, "mean_absolute_difference_in_changes_between_members_as_percent_of_their_mean_size": 3.8}}}, {"quantity": "the mean over a film of the O 1s shift of the most changed O within 4 Å at charge −1 (with two electrons trapped on metals), with the hole, in eV", "methods_and_checks": ["Plane-wave PAW DFT in VASP 6.6.1, with the potentials In_d, Ga_d_GW, Zn, O and H, at 450 eV, in a periodic amorphous cell of about 72 metal atoms, made self-consistent at the one k-point (¼, ¼, ¼). Each run begins with a rough one in PBEsol, which in a charged cell gives a BRMIX warning, as it starts from neutral atoms. Every run is a single point at a structure that r²SCAN relaxed in our DFT code, in a cell that a learned potential had quenched. A defect's structure is a minimum from a search about one site. It needn't be the lowest there, nor its charge the stable one. The cell has one defect for about 100 O, and a uniform background cancels any charge. Its O are matched to the perfect film's by the least movement, which also names any vacant site, and a distance from the defect is from the nearest of that site and its H. r²SCAN and LAK are meta-GGAs, and HSE06 is a screened hybrid. A shift is a core electron's binding energy, as XPS sees it, less its element's mean in the perfect cell. An initial-state shift has no hole, and is that of the depth of r²SCAN's 1s level, for the metals too. A shift with the hole comes from the cost in total energy of taking an electron from one atom's O 1s, In 3d, Ga 2p or Zn 2p shell and out of the cell, while the valence electrons relax, without spin, and the atoms and the other core electrons are held. That cost less the 1s level's depth is set against its mean over eight O, or two atoms of that metal, drawn at random from the perfect cell, and the difference is added to the initial-state shift. A defect's cell is aligned with the perfect one on the levels of the half of the atoms that lie furthest from the defect. The atoms described are any hydroxyl's O, the nearest metal to any H on metal and, where electrons are trapped, the nearby metal or pair of metals whose spheres gain most s electrons in r²SCAN. Beside an H, those must also match the metals that hold the electrons in our DFT code. If that leaves no O or no metal, the most changed one is added, which is that within 4 Å whose 1s level the defect moves most, up or down. In, Ga and Zn count as bonded to O within 2.65, 2.35 and 2.5 Å, and to H within 2.45, 2.2 and 2.25, and H to O within 1.3. An initial-state shift can have the wrong sign beside a defect: in our first 450 or so defects, r²SCAN's hole added 0.4 to 1.0 eV at a hydroxyl, and took 0.3 to 1.0 eV from a metal with trapped electrons, 0.2 ± 0.1 from a hydride's metal and 0.1 ± 0.2 from an O beside a vacancy. Beside a charged defect that was alone, with no free carriers, the shifts would be roughly 0.2 eV higher for each positive charge and lower for each negative one, which can be 100% of them, and that isn't added. The few drawn atoms leave the zero of the shifts with a hole unsure by about 0.04 eV, or 8% of a shift of 0.5 eV. In five defects' cells, a cutoff of 600 eV or four k-points moved r²SCAN's shifts by at most 0.01 eV, or 2% of their mean size. Between gases, such shifts were within about 5% of those of PySCF with all electrons, though each metal had only two or three gases. No larger cell was tried, and no second code has repeated a film. Against hydroxyls' measured O 1s shifts in eight crystalline hydroxides and oxyhydroxides, r²SCAN's were 14% (0.16 eV) off on average, mostly too small, which passes our bar of 25%. LAK's and HSE06's were 12% off. In amorphous InGaZnO₄, ZnGa₂O₄ and ZnAl₂O₄, seven separations of O 1s from a metal's line, less the same in that metal's own oxide, were 92% (0.23 eV) off in r²SCAN, which misses that bar, though the sources themselves scatter by 0.1 to 0.3 eV. The shifts of metal–metal bonds in GaSe and InSe had the right sign and were 33% too small, but are too few for a test. No shift at a vacancy or a hydride was checked. Sites with no such form, which can be most of them, give no value. Two sites that lead to one form count once, and a quantity is over those that have it in all its methods. The methods share their atoms, so they can agree on a difference that is only the sample's scatter."], "members": [{"member": "In:Ga:Zn = 1:0:2, cooled at 10 K/ps", "note": "Over 24 values, with a standard error of about 0.09. In 22, the form is shallow in r²SCAN, and may ionise in a larger cell. In 24, the form is of a sort that in HSE06 is almost never as stable as charge +1, except in Ga-rich films with no In. In 9, the form lies over another that a wider search found at its site. In 4, the form leaves a lasting rearrangement of the film."}, {"member": "In:Ga:Zn = 1:1:2, cooled at 30 K/ps", "note": "Over 29 values, with a standard error of about 0.11. In 15, the form is shallow in r²SCAN, and may ionise in a larger cell. In 10, the form leaves a lasting rearrangement of the film. In 13, the form lies over another that a wider search found at its site. In 29, the form is of a sort that in HSE06 is almost never as stable as charge +1, except in Ga-rich films with no In.", "r²SCAN": -0.3, "LAK": -0.31, "HSE06": -0.33}, {"member": "In:Ga:Zn = 1:3:2, cooled at 10 K/ps", "note": "Over 26 values, with a standard error of about 0.08. In 5, the form leaves a lasting rearrangement of the film. In 26, the form is of a sort that in HSE06 is almost never as stable as charge +1, except in Ga-rich films with no In. In 8, the form lies over another that a wider search found at its site. In 8, the form is shallow in r²SCAN, and may ionise in a larger cell. In 1, the form relaxes to another structure in HSE06.", "r²SCAN": -0.41, "LAK": -0.42, "HSE06": -0.43}]}, {"quantity": "the mean over a film of the Zn 2p shift of a metal with a share of the trapped electrons at charge −1 (with two electrons trapped on metals), with the hole, in eV", "methods_and_checks": ["Plane-wave PAW DFT in VASP 6.6.1, with the potentials In_d, Ga_d_GW, Zn, O and H, at 450 eV, in a periodic amorphous cell of about 72 metal atoms, made self-consistent at the one k-point (¼, ¼, ¼). Each run begins with a rough one in PBEsol, which in a charged cell gives a BRMIX warning, as it starts from neutral atoms. Every run is a single point at a structure that r²SCAN relaxed in our DFT code, in a cell that a learned potential had quenched. A defect's structure is a minimum from a search about one site. It needn't be the lowest there, nor its charge the stable one. The cell has one defect for about 100 O, and a uniform background cancels any charge. Its O are matched to the perfect film's by the least movement, which also names any vacant site, and a distance from the defect is from the nearest of that site and its H. r²SCAN and LAK are meta-GGAs, and HSE06 is a screened hybrid. A shift is a core electron's binding energy, as XPS sees it, less its element's mean in the perfect cell. An initial-state shift has no hole, and is that of the depth of r²SCAN's 1s level, for the metals too. A shift with the hole comes from the cost in total energy of taking an electron from one atom's O 1s, In 3d, Ga 2p or Zn 2p shell and out of the cell, while the valence electrons relax, without spin, and the atoms and the other core electrons are held. That cost less the 1s level's depth is set against its mean over eight O, or two atoms of that metal, drawn at random from the perfect cell, and the difference is added to the initial-state shift. A defect's cell is aligned with the perfect one on the levels of the half of the atoms that lie furthest from the defect. The atoms described are any hydroxyl's O, the nearest metal to any H on metal and, where electrons are trapped, the nearby metal or pair of metals whose spheres gain most s electrons in r²SCAN. Beside an H, those must also match the metals that hold the electrons in our DFT code. If that leaves no O or no metal, the most changed one is added, which is that within 4 Å whose 1s level the defect moves most, up or down. In, Ga and Zn count as bonded to O within 2.65, 2.35 and 2.5 Å, and to H within 2.45, 2.2 and 2.25, and H to O within 1.3. An initial-state shift can have the wrong sign beside a defect: in our first 450 or so defects, r²SCAN's hole added 0.4 to 1.0 eV at a hydroxyl, and took 0.3 to 1.0 eV from a metal with trapped electrons, 0.2 ± 0.1 from a hydride's metal and 0.1 ± 0.2 from an O beside a vacancy. Beside a charged defect that was alone, with no free carriers, the shifts would be roughly 0.2 eV higher for each positive charge and lower for each negative one, which can be 100% of them, and that isn't added. The few drawn atoms leave the zero of the shifts with a hole unsure by about 0.04 eV, or 8% of a shift of 0.5 eV. In five defects' cells, a cutoff of 600 eV or four k-points moved r²SCAN's shifts by at most 0.01 eV, or 2% of their mean size. Between gases, such shifts were within about 5% of those of PySCF with all electrons, though each metal had only two or three gases. No larger cell was tried, and no second code has repeated a film. Against hydroxyls' measured O 1s shifts in eight crystalline hydroxides and oxyhydroxides, r²SCAN's were 14% (0.16 eV) off on average, mostly too small, which passes our bar of 25%. LAK's and HSE06's were 12% off. In amorphous InGaZnO₄, ZnGa₂O₄ and ZnAl₂O₄, seven separations of O 1s from a metal's line, less the same in that metal's own oxide, were 92% (0.23 eV) off in r²SCAN, which misses that bar, though the sources themselves scatter by 0.1 to 0.3 eV. The shifts of metal–metal bonds in GaSe and InSe had the right sign and were 33% too small, but are too few for a test. No shift at a vacancy or a hydride was checked. Sites with no such form, which can be most of them, give no value. Two sites that lead to one form count once, and a quantity is over those that have it in all its methods. The methods share their atoms, so they can agree on a difference that is only the sample's scatter."], "members": [{"member": "In:Ga:Zn = 1:0:2, cooled at 10 K/ps", "note": "Over 19 values, with a standard error of about 0.07. In 17, the form is shallow in r²SCAN, and may ionise in a larger cell. In 19, the form is of a sort that in HSE06 is almost never as stable as charge +1, except in Ga-rich films with no In. In 2, the form leaves a lasting rearrangement of the film. In 8, the form lies over another that a wider search found at its site.", "r²SCAN": 0.01, "LAK": -0.05, "HSE06": -0.07}, {"member": "In:Ga:Zn = 1:1:2, cooled at 30 K/ps", "note": "Over 14 values, with a standard error of about 0.07. In 9, the form is shallow in r²SCAN, and may ionise in a larger cell. In 8, the form lies over another that a wider search found at its site. In 14, the form is of a sort that in HSE06 is almost never as stable as charge +1, except in Ga-rich films with no In. In 6, the form leaves a lasting rearrangement of the film.", "r²SCAN": -0.02, "LAK": -0.07, "HSE06": -0.06}, {"member": "In:Ga:Zn = 1:3:2, cooled at 10 K/ps", "note": "Over 11 values, with a standard error of about 0.14. In 5, the form lies over another that a wider search found at its site. In 11, the form is of a sort that in HSE06 is almost never as stable as charge +1, except in Ga-rich films with no In. In 5, the form is shallow in r²SCAN, and may ionise in a larger cell. In 1, the form leaves a lasting rearrangement of the film.", "r²SCAN": -0.14, "LAK": -0.22, "HSE06": -0.22}], "agreement": {"margin": 0.19, "all methods": {"on_each_member's_sign": {"agree": 0, "disagree": 0, "too_close_to_tell": 3}, "on_each_pair's_order": {"agree": 0, "disagree": 0, "too_close_to_tell": 3}}, "LAK against r²SCAN": {"on_each_member's_sign": {"agree": 0, "disagree": 0, "too_close_to_tell": 3}, "on_each_pair's_order": {"agree": 0, "disagree": 0, "too_close_to_tell": 3}, "mean_difference": -0.0633, "mean_absolute_difference_as_percent_of_the_mean_size": null, "mean_absolute_difference_in_changes_between_members_as_percent_of_their_mean_size": null}, "HSE06 against r²SCAN": {"on_each_member's_sign": {"agree": 0, "disagree": 0, "too_close_to_tell": 3}, "on_each_pair's_order": {"agree": 0, "disagree": 0, "too_close_to_tell": 3}, "mean_difference": -0.0667, "mean_absolute_difference_as_percent_of_the_mean_size": null, "mean_absolute_difference_in_changes_between_members_as_percent_of_their_mean_size": null}}}, {"quantity": "the mean over a film of the Zn 2p shift of the nearest metal to an H on metal at charge +1, with the hole, in eV", "methods_and_checks": ["Plane-wave PAW DFT in VASP 6.6.1, with the potentials In_d, Ga_d_GW, Zn, O and H, at 450 eV, in a periodic amorphous cell of about 72 metal atoms, made self-consistent at the one k-point (¼, ¼, ¼). Each run begins with a rough one in PBEsol, which in a charged cell gives a BRMIX warning, as it starts from neutral atoms. Every run is a single point at a structure that r²SCAN relaxed in our DFT code, in a cell that a learned potential had quenched. A defect's structure is a minimum from a search about one site. It needn't be the lowest there, nor its charge the stable one. The cell has one defect for about 100 O, and a uniform background cancels any charge. Its O are matched to the perfect film's by the least movement, which also names any vacant site, and a distance from the defect is from the nearest of that site and its H. r²SCAN and LAK are meta-GGAs, and HSE06 is a screened hybrid. A shift is a core electron's binding energy, as XPS sees it, less its element's mean in the perfect cell. An initial-state shift has no hole, and is that of the depth of r²SCAN's 1s level, for the metals too. A shift with the hole comes from the cost in total energy of taking an electron from one atom's O 1s, In 3d, Ga 2p or Zn 2p shell and out of the cell, while the valence electrons relax, without spin, and the atoms and the other core electrons are held. That cost less the 1s level's depth is set against its mean over eight O, or two atoms of that metal, drawn at random from the perfect cell, and the difference is added to the initial-state shift. A defect's cell is aligned with the perfect one on the levels of the half of the atoms that lie furthest from the defect. The atoms described are any hydroxyl's O, the nearest metal to any H on metal and, where electrons are trapped, the nearby metal or pair of metals whose spheres gain most s electrons in r²SCAN. Beside an H, those must also match the metals that hold the electrons in our DFT code. If that leaves no O or no metal, the most changed one is added, which is that within 4 Å whose 1s level the defect moves most, up or down. In, Ga and Zn count as bonded to O within 2.65, 2.35 and 2.5 Å, and to H within 2.45, 2.2 and 2.25, and H to O within 1.3. An initial-state shift can have the wrong sign beside a defect: in our first 450 or so defects, r²SCAN's hole added 0.4 to 1.0 eV at a hydroxyl, and took 0.3 to 1.0 eV from a metal with trapped electrons, 0.2 ± 0.1 from a hydride's metal and 0.1 ± 0.2 from an O beside a vacancy. Beside a charged defect that was alone, with no free carriers, the shifts would be roughly 0.2 eV higher for each positive charge and lower for each negative one, which can be 100% of them, and that isn't added. The few drawn atoms leave the zero of the shifts with a hole unsure by about 0.04 eV, or 8% of a shift of 0.5 eV. In five defects' cells, a cutoff of 600 eV or four k-points moved r²SCAN's shifts by at most 0.01 eV, or 2% of their mean size. Between gases, such shifts were within about 5% of those of PySCF with all electrons, though each metal had only two or three gases. No larger cell was tried, and no second code has repeated a film. Against hydroxyls' measured O 1s shifts in eight crystalline hydroxides and oxyhydroxides, r²SCAN's were 14% (0.16 eV) off on average, mostly too small, which passes our bar of 25%. LAK's and HSE06's were 12% off. In amorphous InGaZnO₄, ZnGa₂O₄ and ZnAl₂O₄, seven separations of O 1s from a metal's line, less the same in that metal's own oxide, were 92% (0.23 eV) off in r²SCAN, which misses that bar, though the sources themselves scatter by 0.1 to 0.3 eV. The shifts of metal–metal bonds in GaSe and InSe had the right sign and were 33% too small, but are too few for a test. No shift at a vacancy or a hydride was checked. Sites with no such form, which can be most of them, give no value. Two sites that lead to one form count once, and a quantity is over those that have it in all its methods. The methods share their atoms, so they can agree on a difference that is only the sample's scatter."], "members": [{"member": "In:Ga:Zn = 1:0:2, cooled at 10 K/ps", "note": "Over 18 values, with a standard error of about 0.05. In 4, the form leaves a lasting rearrangement of the film.", "r²SCAN": 0.36, "LAK": 0.33, "HSE06": 0.36}, {"member": "In:Ga:Zn = 1:1:2, cooled at 30 K/ps", "note": "Over 12 values, with a standard error of about 0.07. In 3, the form lies over another that a wider search found at its site. In 1, the form leaves a lasting rearrangement of the film.", "r²SCAN": 0.32, "LAK": 0.29, "HSE06": 0.33}, {"member": "In:Ga:Zn = 1:3:2, cooled at 10 K/ps", "note": "Over 4 values, with a standard error of about 0.08.", "r²SCAN": 0.36, "LAK": 0.33, "HSE06": 0.36}], "agreement": {"margin": 0.11, "all methods": {"on_each_member's_sign": {"agree": 3, "disagree": 0}, "on_each_pair's_order": {"agree": 0, "disagree": 0, "too_close_to_tell": 3}}, "LAK against r²SCAN": {"on_each_member's_sign": {"agree": 3, "disagree": 0}, "on_each_pair's_order": {"agree": 0, "disagree": 0, "too_close_to_tell": 3}, "mean_difference": -0.03, "mean_absolute_difference_as_percent_of_the_mean_size": 8.7, "mean_absolute_difference_in_changes_between_members_as_percent_of_their_mean_size": null}, "HSE06 against r²SCAN": {"on_each_member's_sign": {"agree": 3, "disagree": 0}, "on_each_pair's_order": {"agree": 0, "disagree": 0, "too_close_to_tell": 3}, "mean_difference": 0.00333, "mean_absolute_difference_as_percent_of_the_mean_size": 1.0, "mean_absolute_difference_in_changes_between_members_as_percent_of_their_mean_size": null}}}, {"quantity": "the mean over a film of the Zn 2p shift of the nearest metal to an H on metal at charge −1 (with two electrons trapped on metals), with the hole, in eV", "methods_and_checks": ["Plane-wave PAW DFT in VASP 6.6.1, with the potentials In_d, Ga_d_GW, Zn, O and H, at 450 eV, in a periodic amorphous cell of about 72 metal atoms, made self-consistent at the one k-point (¼, ¼, ¼). Each run begins with a rough one in PBEsol, which in a charged cell gives a BRMIX warning, as it starts from neutral atoms. Every run is a single point at a structure that r²SCAN relaxed in our DFT code, in a cell that a learned potential had quenched. A defect's structure is a minimum from a search about one site. It needn't be the lowest there, nor its charge the stable one. The cell has one defect for about 100 O, and a uniform background cancels any charge. Its O are matched to the perfect film's by the least movement, which also names any vacant site, and a distance from the defect is from the nearest of that site and its H. r²SCAN and LAK are meta-GGAs, and HSE06 is a screened hybrid. A shift is a core electron's binding energy, as XPS sees it, less its element's mean in the perfect cell. An initial-state shift has no hole, and is that of the depth of r²SCAN's 1s level, for the metals too. A shift with the hole comes from the cost in total energy of taking an electron from one atom's O 1s, In 3d, Ga 2p or Zn 2p shell and out of the cell, while the valence electrons relax, without spin, and the atoms and the other core electrons are held. That cost less the 1s level's depth is set against its mean over eight O, or two atoms of that metal, drawn at random from the perfect cell, and the difference is added to the initial-state shift. A defect's cell is aligned with the perfect one on the levels of the half of the atoms that lie furthest from the defect. The atoms described are any hydroxyl's O, the nearest metal to any H on metal and, where electrons are trapped, the nearby metal or pair of metals whose spheres gain most s electrons in r²SCAN. Beside an H, those must also match the metals that hold the electrons in our DFT code. If that leaves no O or no metal, the most changed one is added, which is that within 4 Å whose 1s level the defect moves most, up or down. In, Ga and Zn count as bonded to O within 2.65, 2.35 and 2.5 Å, and to H within 2.45, 2.2 and 2.25, and H to O within 1.3. An initial-state shift can have the wrong sign beside a defect: in our first 450 or so defects, r²SCAN's hole added 0.4 to 1.0 eV at a hydroxyl, and took 0.3 to 1.0 eV from a metal with trapped electrons, 0.2 ± 0.1 from a hydride's metal and 0.1 ± 0.2 from an O beside a vacancy. Beside a charged defect that was alone, with no free carriers, the shifts would be roughly 0.2 eV higher for each positive charge and lower for each negative one, which can be 100% of them, and that isn't added. The few drawn atoms leave the zero of the shifts with a hole unsure by about 0.04 eV, or 8% of a shift of 0.5 eV. In five defects' cells, a cutoff of 600 eV or four k-points moved r²SCAN's shifts by at most 0.01 eV, or 2% of their mean size. Between gases, such shifts were within about 5% of those of PySCF with all electrons, though each metal had only two or three gases. No larger cell was tried, and no second code has repeated a film. Against hydroxyls' measured O 1s shifts in eight crystalline hydroxides and oxyhydroxides, r²SCAN's were 14% (0.16 eV) off on average, mostly too small, which passes our bar of 25%. LAK's and HSE06's were 12% off. In amorphous InGaZnO₄, ZnGa₂O₄ and ZnAl₂O₄, seven separations of O 1s from a metal's line, less the same in that metal's own oxide, were 92% (0.23 eV) off in r²SCAN, which misses that bar, though the sources themselves scatter by 0.1 to 0.3 eV. The shifts of metal–metal bonds in GaSe and InSe had the right sign and were 33% too small, but are too few for a test. No shift at a vacancy or a hydride was checked. Sites with no such form, which can be most of them, give no value. Two sites that lead to one form count once, and a quantity is over those that have it in all its methods. The methods share their atoms, so they can agree on a difference that is only the sample's scatter."], "members": [{"member": "In:Ga:Zn = 1:0:2, cooled at 10 K/ps", "note": "Over 23 values, with a standard error of about 0.04. In 21, the form is shallow in r²SCAN, and may ionise in a larger cell. In 23, the form is of a sort that in HSE06 is almost never as stable as charge +1, except in Ga-rich films with no In. In 8, the form lies over another that a wider search found at its site. In 4, the form leaves a lasting rearrangement of the film.", "r²SCAN": 0.13, "LAK": 0.09, "HSE06": 0.1}, {"member": "In:Ga:Zn = 1:1:2, cooled at 30 K/ps", "note": "Over 18 values, with a standard error of about 0.08. In 18, the form is of a sort that in HSE06 is almost never as stable as charge +1, except in Ga-rich films with no In. In 8, the form is shallow in r²SCAN, and may ionise in a larger cell. In 6, the form leaves a lasting rearrangement of the film. In 6, the form lies over another that a wider search found at its site.", "r²SCAN": 0.13, "LAK": 0.09, "HSE06": 0.11}, {"member": "In:Ga:Zn = 1:3:2, cooled at 10 K/ps", "note": "Over 9 values, with a standard error of about 0.09. In 2, the form lies over another that a wider search found at its site. In 9, the form is of a sort that in HSE06 is almost never as stable as charge +1, except in Ga-rich films with no In. In 1, the form leaves a lasting rearrangement of the film. In 1, the form relaxes to another structure in HSE06. In 2, the form is shallow in r²SCAN, and may ionise in a larger cell.", "r²SCAN": -0.01, "LAK": -0.04, "HSE06": -0.03}], "agreement": {"margin": 0.12, "all methods": {"on_each_member's_sign": {"agree": 0, "disagree": 0, "too_close_to_tell": 3}, "on_each_pair's_order": {"agree": 2, "disagree": 0, "too_close_to_tell": 1}}, "LAK against r²SCAN": {"on_each_member's_sign": {"agree": 0, "disagree": 0, "too_close_to_tell": 3}, "on_each_pair's_order": {"agree": 2, "disagree": 0, "too_close_to_tell": 1}, "mean_difference": -0.0367, "mean_absolute_difference_as_percent_of_the_mean_size": null, "mean_absolute_difference_in_changes_between_members_as_percent_of_their_mean_size": null}, "HSE06 against r²SCAN": {"on_each_member's_sign": {"agree": 0, "disagree": 0, "too_close_to_tell": 3}, "on_each_pair's_order": {"agree": 2, "disagree": 0, "too_close_to_tell": 1}, "mean_difference": -0.0233, "mean_absolute_difference_as_percent_of_the_mean_size": null, "mean_absolute_difference_in_changes_between_members_as_percent_of_their_mean_size": null}}}, {"quantity": "the mean over a film of the change from the perfect film in the mean initial-state shift of the O within 4 Å of the defect at charge +1, in eV", "methods_and_checks": ["Plane-wave PAW DFT in VASP 6.6.1, with the potentials In_d, Ga_d_GW, Zn, O and H, at 450 eV, in a periodic amorphous cell of about 72 metal atoms, made self-consistent at the one k-point (¼, ¼, ¼). Each run begins with a rough one in PBEsol, which in a charged cell gives a BRMIX warning, as it starts from neutral atoms. Every run is a single point at a structure that r²SCAN relaxed in our DFT code, in a cell that a learned potential had quenched. A defect's structure is a minimum from a search about one site. It needn't be the lowest there, nor its charge the stable one. The cell has one defect for about 100 O, and a uniform background cancels any charge. Its O are matched to the perfect film's by the least movement, which also names any vacant site, and a distance from the defect is from the nearest of that site and its H. r²SCAN and LAK are meta-GGAs, and HSE06 is a screened hybrid. A shift is a core electron's binding energy, as XPS sees it, less its element's mean in the perfect cell. An initial-state shift has no hole, and is that of the depth of r²SCAN's 1s level, for the metals too. A shift with the hole comes from the cost in total energy of taking an electron from one atom's O 1s, In 3d, Ga 2p or Zn 2p shell and out of the cell, while the valence electrons relax, without spin, and the atoms and the other core electrons are held. That cost less the 1s level's depth is set against its mean over eight O, or two atoms of that metal, drawn at random from the perfect cell, and the difference is added to the initial-state shift. A defect's cell is aligned with the perfect one on the levels of the half of the atoms that lie furthest from the defect. The atoms described are any hydroxyl's O, the nearest metal to any H on metal and, where electrons are trapped, the nearby metal or pair of metals whose spheres gain most s electrons in r²SCAN. Beside an H, those must also match the metals that hold the electrons in our DFT code. If that leaves no O or no metal, the most changed one is added, which is that within 4 Å whose 1s level the defect moves most, up or down. In, Ga and Zn count as bonded to O within 2.65, 2.35 and 2.5 Å, and to H within 2.45, 2.2 and 2.25, and H to O within 1.3. An initial-state shift can have the wrong sign beside a defect: in our first 450 or so defects, r²SCAN's hole added 0.4 to 1.0 eV at a hydroxyl, and took 0.3 to 1.0 eV from a metal with trapped electrons, 0.2 ± 0.1 from a hydride's metal and 0.1 ± 0.2 from an O beside a vacancy. Beside a charged defect that was alone, with no free carriers, the shifts would be roughly 0.2 eV higher for each positive charge and lower for each negative one, which can be 100% of them, and that isn't added. The few drawn atoms leave the zero of the shifts with a hole unsure by about 0.04 eV, or 8% of a shift of 0.5 eV. In five defects' cells, a cutoff of 600 eV or four k-points moved r²SCAN's shifts by at most 0.01 eV, or 2% of their mean size. Between gases, such shifts were within about 5% of those of PySCF with all electrons, though each metal had only two or three gases. No larger cell was tried, and no second code has repeated a film. Against hydroxyls' measured O 1s shifts in eight crystalline hydroxides and oxyhydroxides, r²SCAN's were 14% (0.16 eV) off on average, mostly too small, which passes our bar of 25%. LAK's and HSE06's were 12% off. In amorphous InGaZnO₄, ZnGa₂O₄ and ZnAl₂O₄, seven separations of O 1s from a metal's line, less the same in that metal's own oxide, were 92% (0.23 eV) off in r²SCAN, which misses that bar, though the sources themselves scatter by 0.1 to 0.3 eV. The shifts of metal–metal bonds in GaSe and InSe had the right sign and were 33% too small, but are too few for a test. No shift at a vacancy or a hydride was checked. Sites with no such form, which can be most of them, give no value. Two sites that lead to one form count once, and a quantity is over those that have it in all its methods. The methods share their atoms, so they can agree on a difference that is only the sample's scatter."], "members": [{"member": "In:Ga:Zn = 1:0:2, cooled at 10 K/ps", "note": "Over 21 values, with a standard error of about 0.02. In 4, the form leaves a lasting rearrangement of the film.", "r²SCAN": 0.05}, {"member": "In:Ga:Zn = 1:1:2, cooled at 30 K/ps", "note": "Over 24 values, with a standard error of about 0.02. In 4, the form lies over another that a wider search found at its site. In 5, the form leaves a lasting rearrangement of the film.", "r²SCAN": 0.14}, {"member": "In:Ga:Zn = 1:3:2, cooled at 10 K/ps", "note": "Over 24 values, with a standard error of about 0.02. In 2, the form lies over another that a wider search found at its site. In 1, the form leaves a lasting rearrangement of the film.", "r²SCAN": 0.12}]}, {"quantity": "the mean over a film of the change from the perfect film in the mean initial-state shift of the O within 4 Å of the defect at charge −1 (with two electrons trapped on metals), in eV", "methods_and_checks": ["Plane-wave PAW DFT in VASP 6.6.1, with the potentials In_d, Ga_d_GW, Zn, O and H, at 450 eV, in a periodic amorphous cell of about 72 metal atoms, made self-consistent at the one k-point (¼, ¼, ¼). Each run begins with a rough one in PBEsol, which in a charged cell gives a BRMIX warning, as it starts from neutral atoms. Every run is a single point at a structure that r²SCAN relaxed in our DFT code, in a cell that a learned potential had quenched. A defect's structure is a minimum from a search about one site. It needn't be the lowest there, nor its charge the stable one. The cell has one defect for about 100 O, and a uniform background cancels any charge. Its O are matched to the perfect film's by the least movement, which also names any vacant site, and a distance from the defect is from the nearest of that site and its H. r²SCAN and LAK are meta-GGAs, and HSE06 is a screened hybrid. A shift is a core electron's binding energy, as XPS sees it, less its element's mean in the perfect cell. An initial-state shift has no hole, and is that of the depth of r²SCAN's 1s level, for the metals too. A shift with the hole comes from the cost in total energy of taking an electron from one atom's O 1s, In 3d, Ga 2p or Zn 2p shell and out of the cell, while the valence electrons relax, without spin, and the atoms and the other core electrons are held. That cost less the 1s level's depth is set against its mean over eight O, or two atoms of that metal, drawn at random from the perfect cell, and the difference is added to the initial-state shift. A defect's cell is aligned with the perfect one on the levels of the half of the atoms that lie furthest from the defect. The atoms described are any hydroxyl's O, the nearest metal to any H on metal and, where electrons are trapped, the nearby metal or pair of metals whose spheres gain most s electrons in r²SCAN. Beside an H, those must also match the metals that hold the electrons in our DFT code. If that leaves no O or no metal, the most changed one is added, which is that within 4 Å whose 1s level the defect moves most, up or down. In, Ga and Zn count as bonded to O within 2.65, 2.35 and 2.5 Å, and to H within 2.45, 2.2 and 2.25, and H to O within 1.3. An initial-state shift can have the wrong sign beside a defect: in our first 450 or so defects, r²SCAN's hole added 0.4 to 1.0 eV at a hydroxyl, and took 0.3 to 1.0 eV from a metal with trapped electrons, 0.2 ± 0.1 from a hydride's metal and 0.1 ± 0.2 from an O beside a vacancy. Beside a charged defect that was alone, with no free carriers, the shifts would be roughly 0.2 eV higher for each positive charge and lower for each negative one, which can be 100% of them, and that isn't added. The few drawn atoms leave the zero of the shifts with a hole unsure by about 0.04 eV, or 8% of a shift of 0.5 eV. In five defects' cells, a cutoff of 600 eV or four k-points moved r²SCAN's shifts by at most 0.01 eV, or 2% of their mean size. Between gases, such shifts were within about 5% of those of PySCF with all electrons, though each metal had only two or three gases. No larger cell was tried, and no second code has repeated a film. Against hydroxyls' measured O 1s shifts in eight crystalline hydroxides and oxyhydroxides, r²SCAN's were 14% (0.16 eV) off on average, mostly too small, which passes our bar of 25%. LAK's and HSE06's were 12% off. In amorphous InGaZnO₄, ZnGa₂O₄ and ZnAl₂O₄, seven separations of O 1s from a metal's line, less the same in that metal's own oxide, were 92% (0.23 eV) off in r²SCAN, which misses that bar, though the sources themselves scatter by 0.1 to 0.3 eV. The shifts of metal–metal bonds in GaSe and InSe had the right sign and were 33% too small, but are too few for a test. No shift at a vacancy or a hydride was checked. Sites with no such form, which can be most of them, give no value. Two sites that lead to one form count once, and a quantity is over those that have it in all its methods. The methods share their atoms, so they can agree on a difference that is only the sample's scatter."], "members": [{"member": "In:Ga:Zn = 1:0:2, cooled at 10 K/ps", "note": "Over 24 values, with a standard error of about 0.02. In 22, the form is shallow in r²SCAN, and may ionise in a larger cell. In 24, the form is of a sort that in HSE06 is almost never as stable as charge +1, except in Ga-rich films with no In. In 9, the form lies over another that a wider search found at its site. In 4, the form leaves a lasting rearrangement of the film.", "r²SCAN": -0.03}, {"member": "In:Ga:Zn = 1:1:2, cooled at 30 K/ps", "note": "Over 29 values, with a standard error of about 0.02. In 15, the form is shallow in r²SCAN, and may ionise in a larger cell. In 10, the form leaves a lasting rearrangement of the film. In 13, the form lies over another that a wider search found at its site. In 29, the form is of a sort that in HSE06 is almost never as stable as charge +1, except in Ga-rich films with no In.", "r²SCAN": -0.06}, {"member": "In:Ga:Zn = 1:3:2, cooled at 10 K/ps", "note": "Over 26 values, with a standard error of about 0.02. In 5, the form leaves a lasting rearrangement of the film. In 26, the form is of a sort that in HSE06 is almost never as stable as charge +1, except in Ga-rich films with no In. In 8, the form lies over another that a wider search found at its site. In 8, the form is shallow in r²SCAN, and may ionise in a larger cell. In 1, the form relaxes to another structure in HSE06.", "r²SCAN": -0.11}]}, {"quantity": "the mean over a film of the change from the perfect film in the number of the cell's O with an initial-state shift of over +0.8 eV at charge +1", "methods_and_checks": ["Plane-wave PAW DFT in VASP 6.6.1, with the potentials In_d, Ga_d_GW, Zn, O and H, at 450 eV, in a periodic amorphous cell of about 72 metal atoms, made self-consistent at the one k-point (¼, ¼, ¼). Each run begins with a rough one in PBEsol, which in a charged cell gives a BRMIX warning, as it starts from neutral atoms. Every run is a single point at a structure that r²SCAN relaxed in our DFT code, in a cell that a learned potential had quenched. A defect's structure is a minimum from a search about one site. It needn't be the lowest there, nor its charge the stable one. The cell has one defect for about 100 O, and a uniform background cancels any charge. Its O are matched to the perfect film's by the least movement, which also names any vacant site, and a distance from the defect is from the nearest of that site and its H. r²SCAN and LAK are meta-GGAs, and HSE06 is a screened hybrid. A shift is a core electron's binding energy, as XPS sees it, less its element's mean in the perfect cell. An initial-state shift has no hole, and is that of the depth of r²SCAN's 1s level, for the metals too. A shift with the hole comes from the cost in total energy of taking an electron from one atom's O 1s, In 3d, Ga 2p or Zn 2p shell and out of the cell, while the valence electrons relax, without spin, and the atoms and the other core electrons are held. That cost less the 1s level's depth is set against its mean over eight O, or two atoms of that metal, drawn at random from the perfect cell, and the difference is added to the initial-state shift. A defect's cell is aligned with the perfect one on the levels of the half of the atoms that lie furthest from the defect. The atoms described are any hydroxyl's O, the nearest metal to any H on metal and, where electrons are trapped, the nearby metal or pair of metals whose spheres gain most s electrons in r²SCAN. Beside an H, those must also match the metals that hold the electrons in our DFT code. If that leaves no O or no metal, the most changed one is added, which is that within 4 Å whose 1s level the defect moves most, up or down. In, Ga and Zn count as bonded to O within 2.65, 2.35 and 2.5 Å, and to H within 2.45, 2.2 and 2.25, and H to O within 1.3. An initial-state shift can have the wrong sign beside a defect: in our first 450 or so defects, r²SCAN's hole added 0.4 to 1.0 eV at a hydroxyl, and took 0.3 to 1.0 eV from a metal with trapped electrons, 0.2 ± 0.1 from a hydride's metal and 0.1 ± 0.2 from an O beside a vacancy. Beside a charged defect that was alone, with no free carriers, the shifts would be roughly 0.2 eV higher for each positive charge and lower for each negative one, which can be 100% of them, and that isn't added. The few drawn atoms leave the zero of the shifts with a hole unsure by about 0.04 eV, or 8% of a shift of 0.5 eV. In five defects' cells, a cutoff of 600 eV or four k-points moved r²SCAN's shifts by at most 0.01 eV, or 2% of their mean size. Between gases, such shifts were within about 5% of those of PySCF with all electrons, though each metal had only two or three gases. No larger cell was tried, and no second code has repeated a film. Against hydroxyls' measured O 1s shifts in eight crystalline hydroxides and oxyhydroxides, r²SCAN's were 14% (0.16 eV) off on average, mostly too small, which passes our bar of 25%. LAK's and HSE06's were 12% off. In amorphous InGaZnO₄, ZnGa₂O₄ and ZnAl₂O₄, seven separations of O 1s from a metal's line, less the same in that metal's own oxide, were 92% (0.23 eV) off in r²SCAN, which misses that bar, though the sources themselves scatter by 0.1 to 0.3 eV. The shifts of metal–metal bonds in GaSe and InSe had the right sign and were 33% too small, but are too few for a test. No shift at a vacancy or a hydride was checked. Sites with no such form, which can be most of them, give no value. Two sites that lead to one form count once, and a quantity is over those that have it in all its methods. The methods share their atoms, so they can agree on a difference that is only the sample's scatter."], "members": [{"member": "In:Ga:Zn = 1:0:2, cooled at 10 K/ps", "note": "Over 21 values, with a standard error of about 0.05. In 4, the form leaves a lasting rearrangement of the film.", "r²SCAN": 0.05}, {"member": "In:Ga:Zn = 1:1:2, cooled at 30 K/ps", "note": "Over 24 values, with a standard error of about 0.21. In 4, the form lies over another that a wider search found at its site. In 5, the form leaves a lasting rearrangement of the film.", "r²SCAN": 0.5}, {"member": "In:Ga:Zn = 1:3:2, cooled at 10 K/ps", "note": "Over 24 values, with a standard error of about 0.21. In 2, the form lies over another that a wider search found at its site. In 1, the form leaves a lasting rearrangement of the film.", "r²SCAN": 0.83}]}, {"quantity": "the mean over a film of the change from the perfect film in the number of the cell's O with an initial-state shift of over +0.8 eV at charge −1 (with two electrons trapped on metals)", "methods_and_checks": ["Plane-wave PAW DFT in VASP 6.6.1, with the potentials In_d, Ga_d_GW, Zn, O and H, at 450 eV, in a periodic amorphous cell of about 72 metal atoms, made self-consistent at the one k-point (¼, ¼, ¼). Each run begins with a rough one in PBEsol, which in a charged cell gives a BRMIX warning, as it starts from neutral atoms. Every run is a single point at a structure that r²SCAN relaxed in our DFT code, in a cell that a learned potential had quenched. A defect's structure is a minimum from a search about one site. It needn't be the lowest there, nor its charge the stable one. The cell has one defect for about 100 O, and a uniform background cancels any charge. Its O are matched to the perfect film's by the least movement, which also names any vacant site, and a distance from the defect is from the nearest of that site and its H. r²SCAN and LAK are meta-GGAs, and HSE06 is a screened hybrid. A shift is a core electron's binding energy, as XPS sees it, less its element's mean in the perfect cell. An initial-state shift has no hole, and is that of the depth of r²SCAN's 1s level, for the metals too. A shift with the hole comes from the cost in total energy of taking an electron from one atom's O 1s, In 3d, Ga 2p or Zn 2p shell and out of the cell, while the valence electrons relax, without spin, and the atoms and the other core electrons are held. That cost less the 1s level's depth is set against its mean over eight O, or two atoms of that metal, drawn at random from the perfect cell, and the difference is added to the initial-state shift. A defect's cell is aligned with the perfect one on the levels of the half of the atoms that lie furthest from the defect. The atoms described are any hydroxyl's O, the nearest metal to any H on metal and, where electrons are trapped, the nearby metal or pair of metals whose spheres gain most s electrons in r²SCAN. Beside an H, those must also match the metals that hold the electrons in our DFT code. If that leaves no O or no metal, the most changed one is added, which is that within 4 Å whose 1s level the defect moves most, up or down. In, Ga and Zn count as bonded to O within 2.65, 2.35 and 2.5 Å, and to H within 2.45, 2.2 and 2.25, and H to O within 1.3. An initial-state shift can have the wrong sign beside a defect: in our first 450 or so defects, r²SCAN's hole added 0.4 to 1.0 eV at a hydroxyl, and took 0.3 to 1.0 eV from a metal with trapped electrons, 0.2 ± 0.1 from a hydride's metal and 0.1 ± 0.2 from an O beside a vacancy. Beside a charged defect that was alone, with no free carriers, the shifts would be roughly 0.2 eV higher for each positive charge and lower for each negative one, which can be 100% of them, and that isn't added. The few drawn atoms leave the zero of the shifts with a hole unsure by about 0.04 eV, or 8% of a shift of 0.5 eV. In five defects' cells, a cutoff of 600 eV or four k-points moved r²SCAN's shifts by at most 0.01 eV, or 2% of their mean size. Between gases, such shifts were within about 5% of those of PySCF with all electrons, though each metal had only two or three gases. No larger cell was tried, and no second code has repeated a film. Against hydroxyls' measured O 1s shifts in eight crystalline hydroxides and oxyhydroxides, r²SCAN's were 14% (0.16 eV) off on average, mostly too small, which passes our bar of 25%. LAK's and HSE06's were 12% off. In amorphous InGaZnO₄, ZnGa₂O₄ and ZnAl₂O₄, seven separations of O 1s from a metal's line, less the same in that metal's own oxide, were 92% (0.23 eV) off in r²SCAN, which misses that bar, though the sources themselves scatter by 0.1 to 0.3 eV. The shifts of metal–metal bonds in GaSe and InSe had the right sign and were 33% too small, but are too few for a test. No shift at a vacancy or a hydride was checked. Sites with no such form, which can be most of them, give no value. Two sites that lead to one form count once, and a quantity is over those that have it in all its methods. The methods share their atoms, so they can agree on a difference that is only the sample's scatter."], "members": [{"member": "In:Ga:Zn = 1:0:2, cooled at 10 K/ps", "note": "Over 24 values, with a standard error of about 0.06. In 22, the form is shallow in r²SCAN, and may ionise in a larger cell. In 24, the form is of a sort that in HSE06 is almost never as stable as charge +1, except in Ga-rich films with no In. In 9, the form lies over another that a wider search found at its site. In 4, the form leaves a lasting rearrangement of the film.", "r²SCAN": 0.08}, {"member": "In:Ga:Zn = 1:1:2, cooled at 30 K/ps", "note": "Over 29 values, with a standard error of about 0.22. In 15, the form is shallow in r²SCAN, and may ionise in a larger cell. In 10, the form leaves a lasting rearrangement of the film. In 13, the form lies over another that a wider search found at its site. In 29, the form is of a sort that in HSE06 is almost never as stable as charge +1, except in Ga-rich films with no In.", "r²SCAN": 0.03}, {"member": "In:Ga:Zn = 1:3:2, cooled at 10 K/ps", "note": "Over 26 values, with a standard error of about 0.23. In 5, the form leaves a lasting rearrangement of the film. In 26, the form is of a sort that in HSE06 is almost never as stable as charge +1, except in Ga-rich films with no In. In 8, the form lies over another that a wider search found at its site. In 8, the form is shallow in r²SCAN, and may ionise in a larger cell. In 1, the form relaxes to another structure in HSE06.", "r²SCAN": 0.15}]}, {"quantity": "the mean over a film of the Ga 2p shift of a metal with a share of the trapped electrons at charge −1 (with two electrons trapped on metals), with the hole, in eV", "methods_and_checks": ["Plane-wave PAW DFT in VASP 6.6.1, with the potentials In_d, Ga_d_GW, Zn, O and H, at 450 eV, in a periodic amorphous cell of about 72 metal atoms, made self-consistent at the one k-point (¼, ¼, ¼). Each run begins with a rough one in PBEsol, which in a charged cell gives a BRMIX warning, as it starts from neutral atoms. Every run is a single point at a structure that r²SCAN relaxed in our DFT code, in a cell that a learned potential had quenched. A defect's structure is a minimum from a search about one site. It needn't be the lowest there, nor its charge the stable one. The cell has one defect for about 100 O, and a uniform background cancels any charge. Its O are matched to the perfect film's by the least movement, which also names any vacant site, and a distance from the defect is from the nearest of that site and its H. r²SCAN and LAK are meta-GGAs, and HSE06 is a screened hybrid. A shift is a core electron's binding energy, as XPS sees it, less its element's mean in the perfect cell. An initial-state shift has no hole, and is that of the depth of r²SCAN's 1s level, for the metals too. A shift with the hole comes from the cost in total energy of taking an electron from one atom's O 1s, In 3d, Ga 2p or Zn 2p shell and out of the cell, while the valence electrons relax, without spin, and the atoms and the other core electrons are held. That cost less the 1s level's depth is set against its mean over eight O, or two atoms of that metal, drawn at random from the perfect cell, and the difference is added to the initial-state shift. A defect's cell is aligned with the perfect one on the levels of the half of the atoms that lie furthest from the defect. The atoms described are any hydroxyl's O, the nearest metal to any H on metal and, where electrons are trapped, the nearby metal or pair of metals whose spheres gain most s electrons in r²SCAN. Beside an H, those must also match the metals that hold the electrons in our DFT code. If that leaves no O or no metal, the most changed one is added, which is that within 4 Å whose 1s level the defect moves most, up or down. In, Ga and Zn count as bonded to O within 2.65, 2.35 and 2.5 Å, and to H within 2.45, 2.2 and 2.25, and H to O within 1.3. An initial-state shift can have the wrong sign beside a defect: in our first 450 or so defects, r²SCAN's hole added 0.4 to 1.0 eV at a hydroxyl, and took 0.3 to 1.0 eV from a metal with trapped electrons, 0.2 ± 0.1 from a hydride's metal and 0.1 ± 0.2 from an O beside a vacancy. Beside a charged defect that was alone, with no free carriers, the shifts would be roughly 0.2 eV higher for each positive charge and lower for each negative one, which can be 100% of them, and that isn't added. The few drawn atoms leave the zero of the shifts with a hole unsure by about 0.04 eV, or 8% of a shift of 0.5 eV. In five defects' cells, a cutoff of 600 eV or four k-points moved r²SCAN's shifts by at most 0.01 eV, or 2% of their mean size. Between gases, such shifts were within about 5% of those of PySCF with all electrons, though each metal had only two or three gases. No larger cell was tried, and no second code has repeated a film. Against hydroxyls' measured O 1s shifts in eight crystalline hydroxides and oxyhydroxides, r²SCAN's were 14% (0.16 eV) off on average, mostly too small, which passes our bar of 25%. LAK's and HSE06's were 12% off. In amorphous InGaZnO₄, ZnGa₂O₄ and ZnAl₂O₄, seven separations of O 1s from a metal's line, less the same in that metal's own oxide, were 92% (0.23 eV) off in r²SCAN, which misses that bar, though the sources themselves scatter by 0.1 to 0.3 eV. The shifts of metal–metal bonds in GaSe and InSe had the right sign and were 33% too small, but are too few for a test. No shift at a vacancy or a hydride was checked. Sites with no such form, which can be most of them, give no value. Two sites that lead to one form count once, and a quantity is over those that have it in all its methods. The methods share their atoms, so they can agree on a difference that is only the sample's scatter."], "members": [{"member": "In:Ga:Zn = 1:1:2, cooled at 30 K/ps", "note": "Over 12 values, with a standard error of about 0.08. In 4, the form is shallow in r²SCAN, and may ionise in a larger cell. In 2, the form leaves a lasting rearrangement of the film. In 4, the form lies over another that a wider search found at its site. In 12, the form is of a sort that in HSE06 is almost never as stable as charge +1, except in Ga-rich films with no In.", "r²SCAN": -0.61, "LAK": -0.64, "HSE06": -0.68}, {"member": "In:Ga:Zn = 1:3:2, cooled at 10 K/ps", "note": "Over 22 values, with a standard error of about 0.07. In 3, the form leaves a lasting rearrangement of the film. In 22, the form is of a sort that in HSE06 is almost never as stable as charge +1, except in Ga-rich films with no In. In 7, the form lies over another that a wider search found at its site. In 4, the form is shallow in r²SCAN, and may ionise in a larger cell. In 1, the form relaxes to another structure in HSE06.", "r²SCAN": -0.52, "LAK": -0.55, "HSE06": -0.56}], "agreement": {"margin": 0.11, "all methods": {"on_each_member's_sign": {"agree": 2, "disagree": 0}, "on_each_pair's_order": {"agree": 0, "disagree": 0, "too_close_to_tell": 1}}, "LAK against r²SCAN": {"on_each_member's_sign": {"agree": 2, "disagree": 0}, "on_each_pair's_order": {"agree": 0, "disagree": 0, "too_close_to_tell": 1}, "mean_difference": -0.03, "mean_absolute_difference_as_percent_of_the_mean_size": 5.3, "mean_absolute_difference_in_changes_between_members_as_percent_of_their_mean_size": null}, "HSE06 against r²SCAN": {"on_each_member's_sign": {"agree": 2, "disagree": 0}, "on_each_pair's_order": {"agree": 0, "disagree": 0, "too_close_to_tell": 1}, "mean_difference": -0.055, "mean_absolute_difference_as_percent_of_the_mean_size": 9.7, "mean_absolute_difference_in_changes_between_members_as_percent_of_their_mean_size": null}}}, {"quantity": "the mean over a film of the Ga 2p shift of the nearest metal to an H on metal at charge +1, with the hole, in eV", "methods_and_checks": ["Plane-wave PAW DFT in VASP 6.6.1, with the potentials In_d, Ga_d_GW, Zn, O and H, at 450 eV, in a periodic amorphous cell of about 72 metal atoms, made self-consistent at the one k-point (¼, ¼, ¼). Each run begins with a rough one in PBEsol, which in a charged cell gives a BRMIX warning, as it starts from neutral atoms. Every run is a single point at a structure that r²SCAN relaxed in our DFT code, in a cell that a learned potential had quenched. A defect's structure is a minimum from a search about one site. It needn't be the lowest there, nor its charge the stable one. The cell has one defect for about 100 O, and a uniform background cancels any charge. Its O are matched to the perfect film's by the least movement, which also names any vacant site, and a distance from the defect is from the nearest of that site and its H. r²SCAN and LAK are meta-GGAs, and HSE06 is a screened hybrid. A shift is a core electron's binding energy, as XPS sees it, less its element's mean in the perfect cell. An initial-state shift has no hole, and is that of the depth of r²SCAN's 1s level, for the metals too. A shift with the hole comes from the cost in total energy of taking an electron from one atom's O 1s, In 3d, Ga 2p or Zn 2p shell and out of the cell, while the valence electrons relax, without spin, and the atoms and the other core electrons are held. That cost less the 1s level's depth is set against its mean over eight O, or two atoms of that metal, drawn at random from the perfect cell, and the difference is added to the initial-state shift. A defect's cell is aligned with the perfect one on the levels of the half of the atoms that lie furthest from the defect. The atoms described are any hydroxyl's O, the nearest metal to any H on metal and, where electrons are trapped, the nearby metal or pair of metals whose spheres gain most s electrons in r²SCAN. Beside an H, those must also match the metals that hold the electrons in our DFT code. If that leaves no O or no metal, the most changed one is added, which is that within 4 Å whose 1s level the defect moves most, up or down. In, Ga and Zn count as bonded to O within 2.65, 2.35 and 2.5 Å, and to H within 2.45, 2.2 and 2.25, and H to O within 1.3. An initial-state shift can have the wrong sign beside a defect: in our first 450 or so defects, r²SCAN's hole added 0.4 to 1.0 eV at a hydroxyl, and took 0.3 to 1.0 eV from a metal with trapped electrons, 0.2 ± 0.1 from a hydride's metal and 0.1 ± 0.2 from an O beside a vacancy. Beside a charged defect that was alone, with no free carriers, the shifts would be roughly 0.2 eV higher for each positive charge and lower for each negative one, which can be 100% of them, and that isn't added. The few drawn atoms leave the zero of the shifts with a hole unsure by about 0.04 eV, or 8% of a shift of 0.5 eV. In five defects' cells, a cutoff of 600 eV or four k-points moved r²SCAN's shifts by at most 0.01 eV, or 2% of their mean size. Between gases, such shifts were within about 5% of those of PySCF with all electrons, though each metal had only two or three gases. No larger cell was tried, and no second code has repeated a film. Against hydroxyls' measured O 1s shifts in eight crystalline hydroxides and oxyhydroxides, r²SCAN's were 14% (0.16 eV) off on average, mostly too small, which passes our bar of 25%. LAK's and HSE06's were 12% off. In amorphous InGaZnO₄, ZnGa₂O₄ and ZnAl₂O₄, seven separations of O 1s from a metal's line, less the same in that metal's own oxide, were 92% (0.23 eV) off in r²SCAN, which misses that bar, though the sources themselves scatter by 0.1 to 0.3 eV. The shifts of metal–metal bonds in GaSe and InSe had the right sign and were 33% too small, but are too few for a test. No shift at a vacancy or a hydride was checked. Sites with no such form, which can be most of them, give no value. Two sites that lead to one form count once, and a quantity is over those that have it in all its methods. The methods share their atoms, so they can agree on a difference that is only the sample's scatter."], "members": [{"member": "In:Ga:Zn = 1:1:2, cooled at 30 K/ps", "note": "Over 9 values, with a standard error of about 0.06. In 1, the form lies over another that a wider search found at its site. In 2, the form leaves a lasting rearrangement of the film.", "r²SCAN": 0.31, "LAK": 0.3, "HSE06": 0.33}, {"member": "In:Ga:Zn = 1:3:2, cooled at 10 K/ps", "note": "Over 18 values, with a standard error of about 0.06. In 2, the form lies over another that a wider search found at its site. In 1, the form leaves a lasting rearrangement of the film.", "r²SCAN": 0.34, "LAK": 0.34, "HSE06": 0.36}], "agreement": {"margin": 0.09, "all methods": {"on_each_member's_sign": {"agree": 2, "disagree": 0}, "on_each_pair's_order": {"agree": 0, "disagree": 0, "too_close_to_tell": 1}}, "LAK against r²SCAN": {"on_each_member's_sign": {"agree": 2, "disagree": 0}, "on_each_pair's_order": {"agree": 0, "disagree": 0, "too_close_to_tell": 1}, "mean_difference": -0.005, "mean_absolute_difference_as_percent_of_the_mean_size": 1.5, "mean_absolute_difference_in_changes_between_members_as_percent_of_their_mean_size": null}, "HSE06 against r²SCAN": {"on_each_member's_sign": {"agree": 2, "disagree": 0}, "on_each_pair's_order": {"agree": 0, "disagree": 0, "too_close_to_tell": 1}, "mean_difference": 0.02, "mean_absolute_difference_as_percent_of_the_mean_size": 6.2, "mean_absolute_difference_in_changes_between_members_as_percent_of_their_mean_size": null}}}, {"quantity": "the mean over a film of the Ga 2p shift of the nearest metal to an H on metal at charge −1 (with two electrons trapped on metals), with the hole, in eV", "methods_and_checks": ["Plane-wave PAW DFT in VASP 6.6.1, with the potentials In_d, Ga_d_GW, Zn, O and H, at 450 eV, in a periodic amorphous cell of about 72 metal atoms, made self-consistent at the one k-point (¼, ¼, ¼). Each run begins with a rough one in PBEsol, which in a charged cell gives a BRMIX warning, as it starts from neutral atoms. Every run is a single point at a structure that r²SCAN relaxed in our DFT code, in a cell that a learned potential had quenched. A defect's structure is a minimum from a search about one site. It needn't be the lowest there, nor its charge the stable one. The cell has one defect for about 100 O, and a uniform background cancels any charge. Its O are matched to the perfect film's by the least movement, which also names any vacant site, and a distance from the defect is from the nearest of that site and its H. r²SCAN and LAK are meta-GGAs, and HSE06 is a screened hybrid. A shift is a core electron's binding energy, as XPS sees it, less its element's mean in the perfect cell. An initial-state shift has no hole, and is that of the depth of r²SCAN's 1s level, for the metals too. A shift with the hole comes from the cost in total energy of taking an electron from one atom's O 1s, In 3d, Ga 2p or Zn 2p shell and out of the cell, while the valence electrons relax, without spin, and the atoms and the other core electrons are held. That cost less the 1s level's depth is set against its mean over eight O, or two atoms of that metal, drawn at random from the perfect cell, and the difference is added to the initial-state shift. A defect's cell is aligned with the perfect one on the levels of the half of the atoms that lie furthest from the defect. The atoms described are any hydroxyl's O, the nearest metal to any H on metal and, where electrons are trapped, the nearby metal or pair of metals whose spheres gain most s electrons in r²SCAN. Beside an H, those must also match the metals that hold the electrons in our DFT code. If that leaves no O or no metal, the most changed one is added, which is that within 4 Å whose 1s level the defect moves most, up or down. In, Ga and Zn count as bonded to O within 2.65, 2.35 and 2.5 Å, and to H within 2.45, 2.2 and 2.25, and H to O within 1.3. An initial-state shift can have the wrong sign beside a defect: in our first 450 or so defects, r²SCAN's hole added 0.4 to 1.0 eV at a hydroxyl, and took 0.3 to 1.0 eV from a metal with trapped electrons, 0.2 ± 0.1 from a hydride's metal and 0.1 ± 0.2 from an O beside a vacancy. Beside a charged defect that was alone, with no free carriers, the shifts would be roughly 0.2 eV higher for each positive charge and lower for each negative one, which can be 100% of them, and that isn't added. The few drawn atoms leave the zero of the shifts with a hole unsure by about 0.04 eV, or 8% of a shift of 0.5 eV. In five defects' cells, a cutoff of 600 eV or four k-points moved r²SCAN's shifts by at most 0.01 eV, or 2% of their mean size. Between gases, such shifts were within about 5% of those of PySCF with all electrons, though each metal had only two or three gases. No larger cell was tried, and no second code has repeated a film. Against hydroxyls' measured O 1s shifts in eight crystalline hydroxides and oxyhydroxides, r²SCAN's were 14% (0.16 eV) off on average, mostly too small, which passes our bar of 25%. LAK's and HSE06's were 12% off. In amorphous InGaZnO₄, ZnGa₂O₄ and ZnAl₂O₄, seven separations of O 1s from a metal's line, less the same in that metal's own oxide, were 92% (0.23 eV) off in r²SCAN, which misses that bar, though the sources themselves scatter by 0.1 to 0.3 eV. The shifts of metal–metal bonds in GaSe and InSe had the right sign and were 33% too small, but are too few for a test. No shift at a vacancy or a hydride was checked. Sites with no such form, which can be most of them, give no value. Two sites that lead to one form count once, and a quantity is over those that have it in all its methods. The methods share their atoms, so they can agree on a difference that is only the sample's scatter."], "members": [{"member": "In:Ga:Zn = 1:1:2, cooled at 30 K/ps", "note": "Over 10 values, with a standard error of about 0.08. In 7, the form is shallow in r²SCAN, and may ionise in a larger cell. In 4, the form leaves a lasting rearrangement of the film. In 7, the form lies over another that a wider search found at its site. In 10, the form is of a sort that in HSE06 is almost never as stable as charge +1, except in Ga-rich films with no In.", "r²SCAN": -0.06, "LAK": -0.06, "HSE06": -0.07}, {"member": "In:Ga:Zn = 1:3:2, cooled at 10 K/ps", "note": "Over 15 values, with a standard error of about 0.05. In 4, the form leaves a lasting rearrangement of the film. In 15, the form is of a sort that in HSE06 is almost never as stable as charge +1, except in Ga-rich films with no In. In 6, the form is shallow in r²SCAN, and may ionise in a larger cell. In 5, the form lies over another that a wider search found at its site.", "r²SCAN": -0.15, "LAK": -0.16, "HSE06": -0.17}], "agreement": {"margin": 0.11, "all methods": {"on_each_member's_sign": {"agree": 1, "disagree": 0, "too_close_to_tell": 1}, "on_each_pair's_order": {"agree": 0, "disagree": 0, "too_close_to_tell": 1}}, "LAK against r²SCAN": {"on_each_member's_sign": {"agree": 1, "disagree": 0, "too_close_to_tell": 1}, "on_each_pair's_order": {"agree": 0, "disagree": 0, "too_close_to_tell": 1}, "mean_difference": -0.005, "mean_absolute_difference_as_percent_of_the_mean_size": null, "mean_absolute_difference_in_changes_between_members_as_percent_of_their_mean_size": null}, "HSE06 against r²SCAN": {"on_each_member's_sign": {"agree": 1, "disagree": 0, "too_close_to_tell": 1}, "on_each_pair's_order": {"agree": 0, "disagree": 0, "too_close_to_tell": 1}, "mean_difference": -0.015, "mean_absolute_difference_as_percent_of_the_mean_size": null, "mean_absolute_difference_in_changes_between_members_as_percent_of_their_mean_size": null}}}]}